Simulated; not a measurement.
{"formula": "CsPaOsO6", "space_group": "Imma", "property": "band gap", "method": {"name": "HSE06, without phonons or spin–orbit coupling", "program": "dft", "known_error": "In our one test on a magnet of a 4d or 5d metal HSE06's gap was about 2 eV wider than the measured one, and in 44 magnetic insulators of 3d metals it missed by 0.7 eV on average."}, "notes": ["Whether the gap is direct is judged in the zone of the magnetic cell, which is twice as large as the crystal's primitive cell and folds its bands.", "Spin–orbit coupling, which is left out, may narrow this gap, as it does those of UO₃'s forms by 0.4 to 1.0 eV (Wei et al., 2025).", "Without it, HSE06's gaps for four of those are 0.3 to 1.3 eV wider than the measured ones.", "HSE06 with spin–orbit coupling isn't set up here for magnets.", "An atomic sphere holds only a third to three quarters of a 4d or 5d ion's spin.", "The remaining notes are on the crystal's structure and ground state.", "Few compounds of Pa have been made, so a missing competing phase is likelier than usual.", "Without a U, r²SCAN can turn an insulating oxide or halide with moments into a metal.", "The magnetic orders were compared without spin–orbit coupling, which is strong on Os, and can change which is lowest.", "r²SCAN can give a metal moments that are too large, or that the real one lacks, and can choose the wrong order."], "caution": "Some of these results are doubtful; see the notes after them.", "values": {"band_gap_eV": 0.82, "gap_type": "indirect", "least_direct_gap_eV": 0.95, "band_gap_with_spin_orbit_eV": null, "sizes_of_the_largest_moments_within_atomic_spheres_μB": {"Os": 0.73}}, "structure": {"cell": {"a": 7.34, "b": 7.935, "c": 10.746}, "sites": [["Cs", "4e", 0, 0.25, 0.6047], ["Pa", "4a", 0, 0, 0], ["Os", "4c", 0.25, 0.25, 0.25], ["O", "4e", 0, 0.25, 0.2842], ["O", "4e", 0, 0.25, 0.9222], ["O", "16j", 0.2154, 0.0799, 0.1269]], "relaxed_in": "r²SCAN", "starting_structure": "a calculated one from the Alexandria database"}, "ground_state": {"method": "r²SCAN", "program": "dft", "energy_above_hull_meV_per_atom": 40, "band_gap_eV": 0.0, "band_gap_with_spin_orbit_eV": 0.0, "magnetic_order": "antiferromagnetic"}, "notes_on_the_results": {"notes": ["HSE06 can hold up moments and open a false gap in a compound of a 4d or 5d metal that is really a metal, as many ruthenates and molybdates are.", "The structure was relaxed as a metal's, since r²SCAN leaves it no gap.", "The remaining notes are on the crystal's structure and ground state.", "Spin–orbit coupling takes the ground state's density of states at the Fermi level from 0.56 to 0.40 per eV per atom. So large a change may come from a sharp peak, and is then unreliable."]}, "run_times": {"this_property": ["HSE06 single point with band energies, 3 runs (36 atoms, 24 k-points, spin-polarised): from 13 min (bands at 4 k-points) to 30 min (bands at 9 k-points) on 32 vCPUs, summing to 60 min.", "PBEsol+U single point, 6 runs (36 atoms, 4 k-points, spin-polarised): 35 to 56 s each on 4 vCPUs (Intel Xeon), summing to 4.6 min.", "PBEsol+U single point, 2 runs (36 atoms, 4 k-points, spin-polarised): 69 to 97 s each on 16 vCPUs (AMD EPYC).", "PBEsol+U search for the lowest filling of the orbitals (36 atoms, 4 k-points, spin-polarised, light settings): 14 min on 4 vCPUs (Intel Xeon).", "Together these used 34 vCPU-hours."]}}